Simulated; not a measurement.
{"formula": "PrB6", "space_group": "Pm-3m", "property": "relaxed structure and ground state", "method": {"name": "vdW-DF-cx", "program": "VASP 6.6.1", "in_general": "The crystal is relaxed with density functional theory in VASP, a plane-wave PAW code, using vdW-DF-cx, a nonlocal van der Waals functional, with spin. DFT starts from a learned potential's guess (PET-MAD or PET-OMat) where that lies near the starting structure, and from the starting structure too where the guess goes far. A few collinear magnetic orders are tried wherever a moment survives, and the relaxation keeps the starting symmetry unless such an order lowers it. All this is at 0 K, for perfectly ordered crystals, without zero-point energy, spin–orbit coupling or a Hubbard U. VASP gives the energies, forces and stresses, and our own optimiser moves the atoms and the cell, with the stress corrected for the finite cutoff.", "caveats": ["Holding 4f in the core can leave false steps in formation energy against La and Lu, which keep it in the valence. We haven't measured them in vdW-DF-cx. A frozen 4f shell overstates the lanthanides' contraction. In our r²SCAN tests against measured cells, insulators' volumes were typically 2% too large with Pr or Nd and 1 to 2% too small with Dy to Tm, against 0.5% too large with Y, La or Lu.", "Our PAW files hold the 4f electrons of Pr in the core, as those of a trivalent ion, so its 4f moments and levels are left out unless a method treats that shell by name."]}, "notes": ["Pr is calculated as trivalent, with its 4f electrons held in the core, so their moment and levels are left out.", "Holding 4f in the core can leave false steps in formation energy against La and Lu, which keep it in the valence. We haven't measured them in vdW-DF-cx. A frozen 4f shell overstates the lanthanides' contraction. In our r²SCAN tests against measured cells, insulators' volumes were typically 2% too large with Pr or Nd and 1 to 2% too small with Dy to Tm, against 0.5% too large with Y, La or Lu."], "values": {"volume_Å3_per_atom": 10.11, "density_g_per_cm3": 4.83, "formation_energy_eV_per_atom": -0.495, "band_gap_eV": 0.0, "magnetic_order_without_4f_moments": "none"}, "structure": {"cell": {"a": 4.137}, "sites": [["Pr", "1a", 0, 0, 0], ["B", "6f", 0.1992, 0.5, 0.5]], "relaxed_in": "vdW-DF-cx", "starting_structure": "a measured one from the Crystallography Open Database", "before_relaxation": {"space_group": "Pm-3m", "cell": {"a": 4.121}, "sites": [["Pr", "1a", 0, 0, 0], ["B", "6f", 0.207, 0.5, 0.5]]}}, "measured": ["Measured at an unlisted temperature: a = 4.121 Å (Wyckoff, The Structure of Crystals, supplement to the second edition, 1935; COD 5910067). Cells that old were often given in kX units, and so may be 0.2% too short. The relaxed volume is 1.2% larger. In the measured cell, the relaxed fractional coordinates put every atom within 0.04 Å of its measured place."], "notes_on_the_results": {"notes": ["Relaxed PrB₆: space group Pm-3m, 7 atoms in the primitive cell, 10.11 Å³ per atom, 4.83 g/cm³", "Neighbours: Pr has 24 B at 3.04 Å. B has 5 B (1 at 1.65 and 4 at 1.76 Å) and 4 Pr at 3.04 Å.", "Formation energy: −0.495 eV per atom, from double hcp Pr (space group P6_3/mmc) and α-rhombohedral B (space group R-3m).", "Magnetism: no moments survive from a start with parallel spins. Pr's 4f moment is left out, since its 4f electrons are held in the core.", "Band gap (vdW-DF-cx): none, so it is a metal. The density of states at the Fermi level, averaged over about 0.1 eV, is 0.11 per eV per atom."]}, "run_times": {"this_calculation": ["VASP, vdW-DF-cx single point, 2 runs (7 atoms): 14 s (5×5×5 k-mesh, spin-polarised, light settings) and 22 s (686 k-points) on 16 vCPUs (AMD EPYC).", "The learned potential PET-OMat, finite-difference Hessian to precondition DFT's relaxation (7 atoms): 12 s on 4 vCPUs (AMD EPYC).", "VASP, vdW-DF-cx relaxation (7 atoms, 7×7×7 k-mesh, 3 steps): 26 s on 16 vCPUs (Intel Xeon).", "VASP, vdW-DF-cx single point with band energies (7 atoms, 686 k-points, bands at 78 k-points): 31 s on 16 vCPUs (Intel Xeon).", "Together these used 26 vCPU-minutes."]}}